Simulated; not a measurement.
{"formula": "KC3O5N4H", "space_group": "P-1", "property": "Seebeck coefficient against doping and temperature", "of": {"carriers": "holes"}, "method": {"name": "Boltzmann equation at a constant relaxation time, on HSE06's bands with spin–orbit coupling, as our own script fitted them to its levels and r²SCAN's", "program": "The DFT code and BoltzTraP2 26.3.1", "known_error": "In our only tests with gaps over 1 eV in r²SCAN, on three oxides and TiCoSb, whose gaps reach 2.2 eV, it fell short of all 14 measured coefficients, typically by a third."}, "notes": ["BoltzTraP2 interpolated the bands from 61 k-points that symmetry leaves distinct, and misses further points near the edges by about 1 meV.", "Each mass is that of one parabolic band with as many holes and the same conductivity or Seebeck coefficient.", "The values without an axis are for grains of all orientations side by side. In so low a symmetry the axes are the conductivity's principal ones, which are found anew at each doping and temperature.", "While one sign of carrier conducts, the coefficient depends on how the relaxation time changes with energy, and not on its length. The second set of values has scattering in proportion to the density of states, which in doped crystals missed measurements by more, nearly always falling short, and sometimes had the wrong sign.", "Doping only moves the Fermi level in the static crystal's bands, which is crude at 10²¹ per cm³. Phonon drag and polarons are left out, and whether the crystal can be so doped or so heated isn't calculated.", "The remaining notes are on the crystal's structure and ground state.", "The gap in r²SCAN is typically 20 to 30% too narrow, by our tests."], "caution": "Some of these results are doubtful; see the notes after them.", "values": {"net_doping_per_cm3": [1e+18, 1e+19, 1e+20, 1e+21], "seebeck_coefficient_microvolt_per_K": {"300 K": [777, 579, 380, 178], "600 K": [820, 622, 424, 224], "900 K": [828, 630, 431, 229]}, "seebeck_coefficient_with_scattering_by_density_of_states_microvolt_per_K": {"300 K": [800, 601, 403, 210], "600 K": [862, 664, 466, 267], "900 K": [861, 663, 464, 261]}, "seebeck_coefficient_by_axis_microvolt_per_K": {"best conducting": {"300 K": [763, 565, 365, 159], "600 K": [798, 600, 402, 207], "900 K": [834, 636, 438, 243]}, "second": {"300 K": [765, 567, 368, 165], "600 K": [807, 608, 410, 212], "900 K": [841, 642, 442, 234]}, "third": {"300 K": [851, 653, 454, 260], "600 K": [872, 673, 474, 259], "900 K": [808, 609, 410, 202]}}, "conductivity_over_relaxation_time_1e18_per_ohm_m_s": {"300 K": [0.00057, 0.0057, 0.057, 0.5], "600 K": [0.00039, 0.0039, 0.038, 0.36], "900 K": [0.00031, 0.0031, 0.031, 0.3]}, "conductivity_over_relaxation_time_by_axis_1e18_per_ohm_m_s": {"best conducting": {"300 K": [0.00086, 0.0086, 0.085, 0.74], "600 K": [0.00048, 0.0048, 0.048, 0.44], "900 K": [0.00037, 0.0037, 0.037, 0.36]}, "second": {"300 K": [0.0006, 0.006, 0.059, 0.51], "600 K": [0.00037, 0.0036, 0.036, 0.33], "900 K": [0.00029, 0.0029, 0.029, 0.28]}, "third": {"300 K": [0.00026, 0.0026, 0.026, 0.26], "600 K": [0.00031, 0.0031, 0.031, 0.31], "900 K": [0.00027, 0.0027, 0.027, 0.24]}}, "fermi_level_below_the_valence_band_top_eV": {"300 K": [-0.2, -0.14, -0.08, -0.02], "600 K": [-0.43, -0.31, -0.19, -0.07], "900 K": [-0.67, -0.49, -0.31, -0.12]}, "conductivity_mass_in_electron_masses": {"300 K": [49, 49, 50, 56], "600 K": [73, 73, 73, 78], "900 K": [91, 91, 91, 95]}, "seebeck_mass_in_electron_masses": {"300 K": [9.0, 9.0, 8.9, 7.9], "600 K": [6.3, 6.3, 6.3, 5.9], "900 K": [4.5, 4.5, 4.4, 4.1]}, "highest_power_factor_over_relaxation_time_1e10_W_per_m_K2_s": {"300 K": 1.6, "600 K": 1.8, "900 K": 1.5}, "doping_at_that_power_factor_per_cm3": {"300 K": 8e+20, "600 K": 1e+21, "900 K": 1e+21}, "seebeck_coefficient_at_that_power_factor_microvolt_per_K": {"300 K": 198, "600 K": 224, "900 K": 229}, "gap_of_these_bands_eV": 3.84}, "structure": {"cell": {"a": 6.815, "b": 7.218, "c": 7.836, "alpha": 85.09, "beta": 82.54, "gamma": 65.01}, "sites": [["K", "2i", 0.1909, 0.1642, 0.4354], ["C", "2i", 0.2376, 0.1319, 0.902], ["C", "2i", 0.3903, 0.3282, 0.8403], ["C", "2i", 0.4876, 0.4552, 0.7418], ["O", "2i", 0.1611, 0.7176, 0.7737], ["O", "2i", 0.1991, 0.5404, 0.4042], ["O", "2i", 0.1983, 0.8244, 0.2863], ["O", "2i", 0.2804, 0.1776, 0.0501], ["O", "2i", 0.4222, 0.7771, 0.6247], ["N", "2i", 0.301, 0.2183, 0.7681], ["N", "2i", 0.2961, 0.6356, 0.3193], ["N", "2i", 0.3556, 0.6583, 0.7106], ["N", "2i", 0.3835, 0.3098, 0.0079], ["H", "2i", 0.1588, 0.0292, 0.9064]], "relaxed_in": "r²SCAN", "starting_structure": "a measured one from the Crystallography Open Database"}, "ground_state": {"method": "r²SCAN", "program": "dft", "energy_above_hull_meV_per_atom": 711, "magnetic_order": "none"}, "notes_on_the_results": {"notes": ["The holes are so heavy that they may hop rather than move in bands, which the calculation assumes.", "The bands are r²SCAN's, corrected by a fit to HSE06's own levels at 40 k-points. Near the edges the fit misses a point that is left out of it by about 3 meV, on average.", "The bands have a gap of 3.84 eV, against a gap of 2.98 eV in r²SCAN with spin–orbit coupling.", "Within 0.3 eV of their top, the valence bands have maxima at the zone-boundary point k = (0, 0.5, 0.5) (one valley) and at Γ (one valley, 0.07 eV lower). Here k is in the reciprocal axes of the conventional cell. Valleys with a barrier of under 15 meV between them count as one.", "The highest power factor is sought among the dopings of 10¹⁷ to 10²¹ per cm³ that give the coefficient the carriers' own sign, and leave the Fermi level within 0.5 eV of the gap. At 600 and 900 K it is still rising at one of those limits."]}, "run_times": {"this_property": ["r²SCAN+SOC single point with band energies, 4 runs (28 atoms, 36 k-points): from 16 s (bands at 4 k-points) to 40 s (bands at 61 k-points) on 16 vCPUs (AMD EPYC), summing to 1.8 min.", "Gaussian-process model of a hybrid's correction to the bands, 3 runs: 1 s each on 4 vCPUs (Intel Xeon), summing to 3 s.", "HSE06+SOC single point with band energies, 3 runs (28 atoms, 18 k-points, light settings): from 73 s to 90 s (both of those: bands at 9 k-points) on 32 vCPUs (AMD EPYC), summing to 4.0 min.", "BoltzTraP2, band interpolation and Boltzmann transport (28 atoms, 6 bands, 61 irreducible k-points): 3 s on 4 vCPUs (Intel Xeon).", "BoltzTraP2, band interpolation and search for valleys (28 atoms, 6 bands, 61 irreducible k-points): 2 s on 4 vCPUs (Intel Xeon).", "Together these used 2.6 vCPU-hours."]}}